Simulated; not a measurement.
{"molecule": "PtCl(CO)2", "what": "How dicarbonylchloroplatinum ionises, takes up an electron and breaks into ions, in the gas", "formula": "C2ClO2Pt", "ligands": {"CO": "carbonyl"}, "about": "Each species is calculated as one molecule in vacuum, in its lowest form found. Molecules are chosen to fill series, and some have never been made.", "series": ["The ions of MCl(CO)2, in the gas", "The ions of PtClₙ(CO)2, in the gas", "The ions of PtCl(CO)ₙ, in the gas", "Ions by the loss of Cl from MCl(CO)2, in the gas", "Ions by the loss of Cl from PtCl(CO)ₙ, in the gas", "Ions by the loss of CO from MCl(CO)2, in the gas", "Ions by the loss of CO from PtClₙ(CO)2, in the gas"], "method": {"program": "PySCF 2.15.1, with density fitting. Our own code converges most of its orbitals, by direct minimisation, moves the atoms, and does some of its sums in a faster order.", "structures": "Relaxed in ωB97X-D3(BJ) and def2-TZVP (def2-SVP on C and H past 12 atoms), with core potentials beyond Kr, and with diffuse s and p functions for an anion. Differences of its forces gave the harmonic vibrations. Hirshfeld's charges and spins rest on spherical, spin-restricted Hartree–Fock atoms in their ground configurations, with fractional fillings.", "search": "A neutral's shapes, conformers and spins were searched with the learned potential OrbMol-v2, and then with DFT. Each ion was relaxed in its likely spins, first in def2-SVP, from the neutral's structure, from forms that the potential proposed and, with up to 8 atoms, from stretched and bent ones. It's the lowest form that any start reached, even if its bonds changed. Other isomers weren't searched for, and may lie lower. For PtCl(CO)2⁻, a low form with other bonds that the search had passed over was then tried in ωB97M-V. Whatever its spin, such a further form is given only if, with the shared terms, it's over 0.05 eV below the first in ωB97M-V, and below it in another functional too.", "energies": "Differences of single points on those structures, with all electrons and scalar relativity (X2C), in x2c-TZVPPall with diffuse s, p and d functions (on H, x2c-TZVPall with a diffuse s). Each electronic state is the lowest found in ωB97X-D3(BJ), and the other methods start from it. Open shells are unrestricted, and so is a singlet where that was found to lower it. The main method is ωB97M-V, whose VV10 term is added after convergence, and B2GP-PLYP is a double hybrid. Each species has the spin that is lowest in ωB97M-V, unless all three other functionals put another lower. PBE0, and r²SCAN more so, tend to spread a hole or an extra electron too widely, which makes such ions too stable. An anion counts only if it holds its electron, in ωB97M-V and at its own structure, since the energy of one that doesn't depends on the basis.", "CCSD(T)": "On BHandHLYP's determinant of the same state, in x2c-QZVPPall with diffuse s to f functions (on H, x2c-TZVPPall with diffuse s and p). The empty orbitals are cut to the natural ones with fillings over about 10⁻⁴, and MP2 adds the rest. The valence is correlated, with the outer core of groups 1 to 12 and the filled d shell of groups 13 and 14. It isn't extrapolated to a complete basis.", "shared_terms": "Every method's value includes the same spin–orbit shift, from two-component X2C with Boettger's screening, in a split-valence basis, with 30% exact and 70% non-collinear Slater exchange, whose spin part is scaled where a transition metal's spin would otherwise change. In tests that scaling itself lowered a state by up to 0.14 eV (2% of an ionisation energy), and which states had it isn't recorded. The shift can also miss much of a degenerate level's lowering, which matters most in small radicals of heavy metals. Adiabatic values and thresholds are for 0 K, with the same unscaled zero-point energies. Vertical ones have none. An affinity is positive where the anion lies below the neutral.", "neutrals_whose_search_was_refined_in_PBE0-D3(BJ)_in_dft": ["Pt(CO)2", "CO"]}, "checks_against_measurements": ["On 24 measured vertical ionisation energies of transition metals' compounds (d⁰ and d¹⁰ halides and oxides, metallocenes and two carbonyls), ωB97M-V is off by a mean of 0.22 eV (2.3%), which passes the limit of 5% that was set beforehand, as do its trends. It had no case like this one, so this counts as unchecked.", "On 23 measured adiabatic ionisation energies of transition metals' compounds (small oxides, carbonyls, Cp compounds and three monofluorides), ωB97M-V is off by a mean of 0.22 eV (2.9%), which passes the limit of 5% that was set beforehand, as do its trends. It had no case like this one, so this counts as unchecked.", "On 36 measured adiabatic electron affinities of transition metals' compounds (mostly oxides and carbonyls, with only two halides), ωB97M-V is off by a mean of 0.20 eV (9.8%), which passes the limit of 12% that was set beforehand, as do its trends. It had no case like this one, so this counts as unchecked.", "On 14 measured vertical detachment energies (two thirds of them of metal halides' closed-shell anions), ωB97M-V is off by a mean of 0.13 eV (2.7%), but that is too few to judge. It gave no value for 1 more. Its mean signed error is -2.0%, and its largest is 0.22 eV. Its differences between related molecules are 17% off, and 5 of the 5 that are clearly not zero have the right sign. The other methods' mean errors are PBE0-D3(BJ) 11.1% on 14, r²SCAN-D4 15.0% on 14, B2GP-PLYP-D3(BJ) 5.4% on 14, CCSD(T) 1.2% on 14.", "On 16 measured thresholds of dissociative ionisation (of halomethanes, three hydrides and three carbonyls), ωB97M-V is off by a mean of 0.25 eV (2.1%), which passes the limit of 3% that was set beforehand, as do its trends. It had no case like this one, so this counts as unchecked.", "Vertical affinities and the other thresholds have no check of their own."], "check_of_the_search": "120 of these molecules, of up to 25 atoms, were drawn at random and calculated again from other starts, with twice the search. Of 63 main-group ones, 59 kept their ionisation energies and adiabatic affinity within 0.05 eV (about 0.5% of an ionisation energy), and in 1 a value changed by over 0.2 eV or only one search found the ion. Of 57 with a transition metal, 54 kept their ionisation energies and adiabatic affinity within 0.05 eV (about 0.5% of an ionisation energy), and in none a value changed by over 0.2 eV or only one search found the ion.", "check_in_a_second_code": "Psi4 1.11 repeated ωB97M-V's single points for 56 small molecules drawn at random, from its own first guess and with no search for the electronic state. Of 99 adiabatic ionisation energies and affinities, 88 agree within 0.02 eV (about 0.2% of an ionisation energy, or 1% of an affinity), and 9 differ by over 0.1 eV. In 8 of those Psi4's total energies are the higher, as they would be if it stopped in a higher state. The median difference is 0.3 meV. ", "doubts": ["Some of these results are doubtful; see the notes after them."], "ionisation": {"vertical_ionisation_energy": {"eV": {"ωB97M-V": 8.74, "PBE0-D3(BJ)": 8.77, "r²SCAN-D4": 8.77, "B2GP-PLYP-D3(BJ)": 8.74, "CCSD(T)": 8.67}, "agreement": "They agree on its sign, and span 0.10 eV (1% of ωB97M-V's).", "of_which_eV": {"spin–orbit": -0.02}}, "adiabatic_ionisation_energy": {"eV": {"ωB97M-V": 8.43, "PBE0-D3(BJ)": 8.45, "r²SCAN-D4": 8.51, "B2GP-PLYP-D3(BJ)": 8.44, "CCSD(T)": 8.4}, "agreement": "They agree on its sign, and span 0.11 eV (1% of ωB97M-V's).", "of_which_eV": {"zero-point": 0.05, "spin–orbit": -0.01}}, "the_ion's_relaxation_from_the_neutral's_structure_in_ωB97M-V_eV": -0.37, "the_orbital_that_is_emptied_in_ωB97M-V": {"percent_on": {"Pt 5d": 40, "Cl 3p": 18, "C 2s": 18, "C 2p": 9, "Pt 6s": 5, "beyond the free atoms' filled and partly filled shells": 6}, "rms_radius_Å": 1.8, "without_that_electron_it_is_a": "singlet"}}, "attachment": {"vertical_electron_affinity": {"eV": {"ωB97M-V": 2.23, "PBE0-D3(BJ)": 2.24, "r²SCAN-D4": 2.24, "B2GP-PLYP-D3(BJ)": 2.47, "CCSD(T)": 2.34}, "agreement": "They agree on its sign, and span 0.24 eV (11% of ωB97M-V's).", "of_which_eV": {"spin–orbit": 0.02}}, "adiabatic_electron_affinity": {"eV": {"ωB97M-V": 2.99, "PBE0-D3(BJ)": 3.06, "r²SCAN-D4": 3.14, "B2GP-PLYP-D3(BJ)": 3.29, "CCSD(T)": 3.14}, "agreement": "They agree on its sign, and span 0.30 eV (10% of ωB97M-V's).", "of_which_eV": {"zero-point": 0.0, "spin–orbit": -0.01}}, "anion's_vertical_detachment_energy": {"eV": {"ωB97M-V": 3.87, "PBE0-D3(BJ)": 3.83, "r²SCAN-D4": 3.78, "B2GP-PLYP-D3(BJ)": 4.11, "CCSD(T)": 3.99}, "agreement": "They agree on its sign, and span 0.33 eV (9% of ωB97M-V's).", "of_which_eV": {"spin–orbit": -0.04}}, "the_ion's_relaxation_from_the_neutral's_structure_in_ωB97M-V_eV": -0.79, "the_extra_electron's_orbital_in_the_relaxed_anion_in_ωB97M-V": {"percent_on": {"Pt 5d": 40, "Cl 3p": 27, "C 2s": 11, "C 2p": 10, "O 2p": 8}, "rms_radius_Å": 1.9, "without_that_electron_it_is_a": "doublet"}}, "breaking": {"a_threshold_is": "The least energy that an electron has to bring, for two parts at rest in their lowest forms. An ion can appear later than that, since no barrier or rate of breaking is calculated, and attachment happens only at the molecule's resonances, which aren't calculated either. A negative threshold means that the step gives out energy. To break a bond into neutrals or an ion pair, an electron usually has to excite the molecule first, which can take several eV more than the energy given. Only the breaks that are listed were calculated, and another, such as one within a ligand or the loss of H2 or HX, may need less.", "breaks": [{"parts": [{"species": "Pt(CO)2", "name": "dicarbonylplatinum", "spins": {"Pt(CO)2": "singlet", "Pt(CO)2⁺": "doublet", "Pt(CO)2⁻": "doublet"}, "in_ωB97M-V_eV": {"adiabatic ionisation energy": 8.71, "adiabatic electron affinity": 0.83}}, {"species": "Cl", "name": "chlorine atom", "spins": {"Cl": "doublet", "Cl⁺": "triplet", "Cl⁻": "singlet"}, "in_ωB97M-V_eV": {"adiabatic ionisation energy": 12.99, "adiabatic electron affinity": 3.59}}], "thresholds": [{"bond dissociation energy at 0 K": "PtCl(CO)2 → Pt(CO)2 + Cl", "eV": {"ωB97M-V": 2.14, "PBE0-D3(BJ)": 2.16, "r²SCAN-D4": 2.31, "B2GP-PLYP-D3(BJ)": 1.92, "CCSD(T)": 1.95}, "agreement": "They agree on its sign, and span 0.39 eV (18% of ωB97M-V's).", "of_which_eV": {"zero-point": -0.02, "spin–orbit": 0.07}}, {"dissociative ionisation": "e⁻ + PtCl(CO)2 → Pt(CO)2⁺ + Cl + 2 e⁻", "eV": {"ωB97M-V": 10.85, "PBE0-D3(BJ)": 11.17, "r²SCAN-D4": 11.61, "B2GP-PLYP-D3(BJ)": 11.1, "CCSD(T)": 11.03}, "agreement": "They agree on its sign, and span 0.76 eV (7% of ωB97M-V's).", "of_which_eV": {"zero-point": 0.0, "spin–orbit": 0.0}, "dissociation_energy_of_PtCl(CO)2⁺_into_these_in_ωB97M-V_eV": 2.42}, {"dissociative ionisation": "e⁻ + PtCl(CO)2 → Pt(CO)2 + Cl⁺ + 2 e⁻", "eV": {"ωB97M-V": 15.13, "PBE0-D3(BJ)": 15.13, "r²SCAN-D4": 15.33, "B2GP-PLYP-D3(BJ)": 14.81, "CCSD(T)": 14.85}, "agreement": "They agree on its sign, and span 0.52 eV (3% of ωB97M-V's).", "of_which_eV": {"zero-point": -0.02, "spin–orbit": 0.1}, "dissociation_energy_of_PtCl(CO)2⁺_into_these_in_ωB97M-V_eV": 6.7}, {"dissociative attachment": "e⁻ + PtCl(CO)2 → Pt(CO)2⁻ + Cl", "eV": {"ωB97M-V": 1.31, "PBE0-D3(BJ)": 1.1, "r²SCAN-D4": 1.12, "B2GP-PLYP-D3(BJ)": 1.04, "CCSD(T)": 1.1}, "agreement": "They agree on its sign, and span 0.27 eV (21% of ωB97M-V's).", "of_which_eV": {"zero-point": -0.04, "spin–orbit": 0.0}, "dissociation_energy_of_PtCl(CO)2⁻_into_these_in_ωB97M-V_eV": 4.3}, {"dissociative attachment": "e⁻ + PtCl(CO)2 → Pt(CO)2 + Cl⁻", "eV": {"ωB97M-V": -1.45, "PBE0-D3(BJ)": -1.36, "r²SCAN-D4": -1.26, "B2GP-PLYP-D3(BJ)": -1.59, "CCSD(T)": -1.57}, "agreement": "They agree on its sign, and span 0.33 eV (23% of ωB97M-V's).", "of_which_eV": {"zero-point": -0.02, "spin–orbit": 0.11}, "dissociation_energy_of_PtCl(CO)2⁻_into_these_in_ωB97M-V_eV": 1.54}, {"ion pair": "e⁻ + PtCl(CO)2 → Pt(CO)2⁺ + Cl⁻ + e⁻", "eV": {"ωB97M-V": 7.26, "PBE0-D3(BJ)": 7.65, "r²SCAN-D4": 8.04, "B2GP-PLYP-D3(BJ)": 7.59, "CCSD(T)": 7.51}, "agreement": "They agree on its sign, and span 0.78 eV (11% of ωB97M-V's).", "of_which_eV": {"zero-point": 0.0, "spin–orbit": 0.04}}]}, {"parts": [{"species": "PtCl(CO)", "name": "carbonylchloroplatinum", "spins": {"PtCl(CO)": "doublet", "PtCl(CO)⁺": "singlet", "PtCl(CO)⁻": "singlet"}, "in_ωB97M-V_eV": {"adiabatic ionisation energy": 9.9, "adiabatic electron affinity": 3.32}}, {"species": "CO", "name": "carbon monoxide", "spins": {"CO": "singlet", "CO⁺": "doublet"}, "in_ωB97M-V_eV": {"adiabatic ionisation energy": 14.21}, "notes": ["No form of CO⁻ was found that holds its electron and lies less than 1 eV above CO, in ωB97X-D3(BJ) and without zero-point energy."]}], "thresholds": [{"bond dissociation energy at 0 K": "PtCl(CO)2 → PtCl(CO) + CO", "eV": {"ωB97M-V": 0.8, "PBE0-D3(BJ)": 1.14, "r²SCAN-D4": 1.42, "B2GP-PLYP-D3(BJ)": 1.09, "CCSD(T)": 0.96}, "agreement": "They agree on its sign, and span 0.62 eV (77% of ωB97M-V's).", "of_which_eV": {"zero-point": -0.05, "spin–orbit": -0.19}}, {"dissociative ionisation": "e⁻ + PtCl(CO)2 → PtCl(CO)⁺ + CO + 2 e⁻", "eV": {"ωB97M-V": 10.7, "PBE0-D3(BJ)": 11.01, "r²SCAN-D4": 11.23, "B2GP-PLYP-D3(BJ)": 10.92, "CCSD(T)": 10.72}, "agreement": "They agree on its sign, and span 0.53 eV (5% of ωB97M-V's).", "of_which_eV": {"zero-point": -0.05, "spin–orbit": 0.0}, "dissociation_energy_of_PtCl(CO)2⁺_into_these_in_ωB97M-V_eV": 2.27}, {"dissociative ionisation": "e⁻ + PtCl(CO)2 → PtCl(CO) + CO⁺ + 2 e⁻", "eV": {"ωB97M-V": 15.01, "PBE0-D3(BJ)": 15.11, "r²SCAN-D4": 15.26, "B2GP-PLYP-D3(BJ)": 15.12, "CCSD(T)": 14.96}, "agreement": "They agree on its sign, and span 0.30 eV (2% of ωB97M-V's).", "of_which_eV": {"zero-point": -0.05, "spin–orbit": -0.19}, "dissociation_energy_of_PtCl(CO)2⁺_into_these_in_ωB97M-V_eV": 6.58}, {"dissociative attachment": "e⁻ + PtCl(CO)2 → PtCl(CO)⁻ + CO", "eV": {"ωB97M-V": -2.52, "PBE0-D3(BJ)": -2.34, "r²SCAN-D4": -2.26, "B2GP-PLYP-D3(BJ)": -2.72, "CCSD(T)": -2.78}, "agreement": "They agree on its sign, and span 0.52 eV (21% of ωB97M-V's).", "of_which_eV": {"zero-point": -0.05, "spin–orbit": 0.09}, "dissociation_energy_of_PtCl(CO)2⁻_into_these_in_ωB97M-V_eV": 0.46}, {"ion pair": "e⁻ + PtCl(CO)2 → PtCl(CO)⁻ + CO⁺ + e⁻", "eV": {"ωB97M-V": 11.69, "PBE0-D3(BJ)": 11.64, "r²SCAN-D4": 11.57, "B2GP-PLYP-D3(BJ)": 11.3, "CCSD(T)": 11.22}, "agreement": "They agree on its sign, and span 0.47 eV (4% of ωB97M-V's).", "of_which_eV": {"zero-point": -0.05, "spin–orbit": 0.09}}]}], "notes": ["In ωB97M-V the lowest dissociative ionisation here is e⁻ + PtCl(CO)2 → PtCl(CO)⁺ + CO + 2 e⁻, at 10.70 eV. It's the lowest in the other methods too.", "In ωB97M-V the lowest dissociative attachment here is e⁻ + PtCl(CO)2 → PtCl(CO)⁻ + CO, at -2.52 eV. It's the lowest in the other methods too."]}, "structures": [{"species": "PtCl(CO)2", "spin": "doublet", "⟨S²⟩_in_ωB97M-V": 0.75, "starts_relaxed": {"by the learned potential": 16, "by DFT": 6}, "in_ωB97X-D3(BJ)": {"parts": [{"part": "Pt", "count": 1, "Hirshfeld_charge_e": 0.26, "Hirshfeld_spin": 0.64}, {"part": "Cl", "count": 1, "distances_Å": {"Pt–Cl": 2.27}, "Hirshfeld_charge_e": -0.32, "Hirshfeld_spin": 0.14}, {"part": "CO", "count": 1, "distances_Å": {"Pt–C": 1.902}, "Hirshfeld_charge_e": 0.0, "Hirshfeld_spin": 0.1}, {"part": "CO", "count": 1, "distances_Å": {"Pt–C": 1.944}, "Hirshfeld_charge_e": 0.06, "Hirshfeld_spin": 0.12}], "angles_degrees": {"C–Pt–C": [98], "C–Pt–Cl": [107, 155]}, "zero_point_energy_eV": 0.45, "harmonic_wavenumbers_cm⁻¹": "53 78 82 235 292 358 372 434 452 514 2172 2214", "atoms_Å": "Pt 0.000 0.000 0.000; Cl -0.137 1.154 -1.951; C 0.882 -0.736 1.516; O 1.354 -1.197 2.438; C -1.799 -0.616 0.406; O -2.800 -1.021 0.735"}}, {"species": "PtCl(CO)2⁺", "spin": "singlet", "spins_relaxed": ["singlet", "triplet"], "starts_relaxed": {"by the learned potential": 22, "by DFT": 9}, "in_ωB97X-D3(BJ)": {"parts": [{"part": "Pt", "count": 1, "Hirshfeld_charge_e": 0.57}, {"part": "Cl", "count": 1, "distances_Å": {"Pt–Cl": 2.186}, "Hirshfeld_charge_e": -0.07}, {"part": "CO", "count": 1, "distances_Å": {"Pt–C": 1.968}, "Hirshfeld_charge_e": 0.23}, {"part": "CO", "count": 1, "distances_Å": {"Pt–C": 1.851}, "Hirshfeld_charge_e": 0.27}], "angles_degrees": {"C–Pt–C": [92], "C–Pt–Cl": [98, 170]}, "zero_point_energy_eV": 0.499, "harmonic_wavenumbers_cm⁻¹": "70 99 104 385 403 408 450 453 493 546 2305 2336", "atoms_Å": "Pt 0.000 0.000 0.000; Cl -0.482 1.018 -1.873; C 0.755 -0.827 1.618; O 1.196 -1.292 2.533; C -1.716 -0.526 0.453; O -2.762 -0.830 0.702"}}, {"species": "PtCl(CO)2⁻", "spin": "singlet", "spins_relaxed": ["singlet", "triplet"], "starts_relaxed": {"by the learned potential": 22, "by DFT": 9}, "in_ωB97X-D3(BJ)": {"parts": [{"part": "Pt", "count": 1, "Hirshfeld_charge_e": 0.04}, {"part": "Cl", "count": 1, "distances_Å": {"Pt–Cl": 2.459}, "Hirshfeld_charge_e": -0.56}, {"part": "CO", "count": 2, "distances_Å": {"Pt–C": 1.873}, "Hirshfeld_charge_e": -0.24}], "angles_degrees": {"C–Pt–C": [127], "C–Pt–Cl": [116, 117]}, "zero_point_energy_eV": 0.448, "harmonic_wavenumbers_cm⁻¹": "53 61 66 252 303 331 467 470 494 638 2013 2072", "atoms_Å": "Pt 0.000 0.000 0.000; Cl 0.239 2.108 -1.242; C 1.553 -0.666 0.808; O 2.405 -1.213 1.363; C -1.710 -0.762 0.033; O -2.690 -1.361 0.153"}}], "notes_on_the_results": {"doubts": ["ωB97M-V is 0.47 eV from CCSD(T) for e⁻ + PtCl(CO)2 → PtCl(CO)⁻ + CO⁺ + e⁻, so the main value is unsure."]}, "run_times": ["search over shapes, conformers and spins, with the learned potential OrbMol-v2, 2 runs (4 to 6 atoms): 18 to 28 s each on 4 vCPUs (AMD EPYC).", "ωB97X-D3(BJ) relaxations of a neutral species, with its vibrations, and its single points in four functionals and with spin–orbit coupling, and its ions at that structure, its Hartree–Fock orbitals and its dipole in small fields, in PySCF (6 atoms): 1,226 s on 8 vCPUs (AMD EPYC).", "CCSD(T) in a quadruple-zeta basis, in PySCF, 18 runs (4 to 6 atoms): 97 to 2,794 s each on 16 vCPUs (AMD EPYC, Intel Xeon).", "search over the ions' shapes, conformers and spins, with the learned potential OrbMol-v2, 3 runs (4 to 6 atoms): 21 to 29 s each on 4 vCPUs (AMD EPYC).", "ωB97X-D3(BJ) relaxations of a cation, with its vibrations, and its single points in four functionals and with spin–orbit coupling, in PySCF (6 atoms): 898 s on 8 vCPUs (AMD EPYC).", "ωB97X-D3(BJ) relaxations of an anion, with its vibrations, and its single points in four functionals and with spin–orbit coupling, in PySCF (6 atoms): 1,251 s on 8 vCPUs (AMD EPYC).", "ωB97X-D3(BJ) relaxations of an anion, with a single point in ωB97M-V, in PySCF (6 atoms): 177 s on 4 vCPUs (AMD EPYC).", "ωB97X-D3(BJ) relaxations of a neutral species, with its vibrations, and its single points in four functionals and with spin–orbit coupling, and its ions at that structure, its Hartree–Fock orbitals and its dipole in small fields, in PySCF, 4 runs (1 to 5 atoms): 20 to 835 s each on 4 vCPUs (AMD EPYC).", "ωB97X-D3(BJ) relaxations of a cation, with its vibrations, and its single points in four functionals and with spin–orbit coupling, in PySCF, 4 runs (1 to 5 atoms): 14 to 618 s each on 4 vCPUs (AMD EPYC, Intel Xeon).", "ωB97X-D3(BJ) relaxations of an anion, with its vibrations, and its single points in four functionals and with spin–orbit coupling, in PySCF, 3 runs (1 to 5 atoms): 13 to 632 s each on 4 vCPUs (AMD EPYC, Intel Xeon).", "CCSD(T) in a quadruple-zeta basis, in PySCF, 5 runs (1 to 2 atoms): 6 to 11 s each on 4 vCPUs (AMD EPYC).", "ωB97X-D3(BJ) relaxations of an anion, in PySCF (2 atoms): 14 s on 4 vCPUs (AMD EPYC)."]}